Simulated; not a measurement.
{"formula": "RuSbTe", "space_group": "Pmn2_1", "property": "orbital make-up of the electronic states", "method": {"name": "r²SCAN, with Löwdin's projections of the states", "program": "our DFT code", "known_error": "In our tests on 61 crystals, our DFT code and VASP agreed within 0.05 eV on a centre and 1 point on a share nine times in ten, but another choice of orbitals often changes a share by 10 to 60% of itself, and typically moves a centre by 0.1 eV, or by 0.3 for an early metal's d and 0.7 for a metal's p."}, "notes": ["Our DFT code projects the states on free atoms' orbitals, made orthogonal by Löwdin's method, and our own script averages over energy, so counts and shares are approximate.", "A shell's centre is the mean energy of the middle 80% of its filled states, over all its element's atoms, and its marks are the means around their 10% and 90% points. Its count includes its share of the bonds, so a formally empty shell has one too.", "Energies are from the Fermi level, and states are counted down to −12 eV, or −17 for Sb 5s, Sb 5p, Te 5s and Te 5p. A shell may have gaps between its marks, so its centre is a mean and needn't be a level. Weight in a distant band can pull a mark far out, and the centre too.", "Densities of states are of both spins, and are converged to about 5%, except beside narrow peaks and in dips. Those at the Fermi level are averaged over about 0.1 eV, so beside a steep edge they take in its tail.", "The rest of the states lies in shells that aren't named, such as most elements' outer s, or in no orbital, as between the atoms. Most metals' empty p shells aren't projected on, so their neighbours' counts and shares take in part of that weight.", "These states are calculated without spin–orbit coupling, which would split Sb 5p and Te 5p."], "caution": "The crystal's structure or ground state is in some doubt; see the notes after the results.", "values": {"filled_shells": {"Ru 4d": {"electrons_per_atom": 7.6, "centre_eV": -2.19, "lower_mark_eV": -4.7, "upper_mark_eV": -0.6}, "Sb 5s": {"electrons_per_atom": 1.7, "centre_eV": -9.34, "lower_mark_eV": -11.1, "upper_mark_eV": -5.7}, "Sb 5p": {"electrons_per_atom": 3.1, "centre_eV": -3.15, "lower_mark_eV": -6.4, "upper_mark_eV": -1.0}, "Te 5s": {"electrons_per_atom": 1.7, "centre_eV": -11.97, "lower_mark_eV": -13.0, "upper_mark_eV": -7.6}, "Te 5p": {"electrons_per_atom": 4.0, "centre_eV": -3.82, "lower_mark_eV": -6.2, "upper_mark_eV": -1.3}}, "states_at_the_fermi_level_per_eV_per_atom": 0.47, "mean_states_per_eV_per_atom_in_ranges_from_the_fermi_level": {"−1.5 to 0 eV": 0.81, "−0.3 to 0 eV": 0.69, "0 to 0.3 eV": 0.4, "0 to 1.5 eV": 0.26}, "shares_at_the_fermi_level_percent": {"Ru 4d": 58, "Sb 5p": 19, "Te 5p": 17, "Sb 5s": 1, "Te 5s": 1, "the rest": 4}, "states_at_the_fermi_level_per_eV_per_atom_of_its_element": {"Ru 4d": 0.82, "Sb 5s": 0.02, "Sb 5p": 0.27, "Te 5s": 0.017, "Te 5p": 0.24}}, "structure": {"cell": {"a": 3.676, "b": 5.626, "c": 6.557}, "sites": [["Ru", "2a", 0, 0.2448, 0], ["Sb", "2a", 0, 0.4564, 0.3541], ["Te", "2a", 0, 0.0531, 0.6325]], "relaxed_in": "r²SCAN", "starting_structure": "a calculated one from the Open Quantum Materials Database"}, "ground_state": {"method": "r²SCAN", "program": "our DFT code", "energy_above_hull_meV_per_atom": 94, "magnetic_order": "none"}, "notes_on_the_results": {"notes": ["Within 1.5 eV of the Fermi level the density of states, per eV and atom and averaged over about 0.1 eV, is highest (1.74) at the lower end of that range. Within 1.5 eV of the Fermi level it is lowest (0.093) at −0.55 eV.", "The remaining notes are on the crystal's structure and ground state.", "The crystal lies 94 meV per atom above another structure of this formula, one from our own calculations in space group P2_1/c.", "Another structure of this formula, one from the Materials Project in space group P2_1/c, lies 76 meV per atom below the crystal."]}, "run_times": {"this_property": ["Our DFT code, r²SCAN single point with density of states (6 atoms, 420 k-points, 2,160-point k-mesh for the density of states): 59 s on 16 vCPUs (Intel Xeon)."]}}